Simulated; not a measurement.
{"formula": "Ba3Sr2In2", "space_group": "R-3m", "property": "phonon-limited electrical resistivity", "method": {"name": "An attempt at harmonic phonons and their coupling to the electrons by linear response in r²SCAN, without spin–orbit coupling", "program": "dft", "known_error": "In our tests, several metals that have been made had an imaginary phonon in PBEsol, and of the 48 that didn't, three had one in r²SCAN."}, "notes": ["The run wasn't on the structure given, but on the one to which it relaxes again in r²SCAN without moments."], "caution": "The crystal's structure or ground state is in some doubt; see the notes after the results.", "values": {"resistivity_300K_microohm_cm": null}, "structure": {"cell": {"a": 5.956, "c": 29.505}, "sites": [["Ba", "3a", 0, 0, 0], ["Ba", "6c", 0, 0, 0.1365], ["Sr", "6c", 0, 0, 0.3913], ["In", "6c", 0, 0, 0.2615]], "relaxed_in": "r²SCAN", "starting_structure": "a calculated one from the Alexandria database"}, "ground_state": {"method": "r²SCAN", "program": "dft", "energy_above_hull_meV_per_atom": 28, "magnetic_order": "ferromagnetic"}, "notes_on_the_results": {"notes": ["No value is given. The ground state has moments, which a run in PBEsol didn't keep, and this calculation is of the crystal without them.", "In r²SCAN it has an imaginary harmonic phonon, of 3.5i meV at q = (0, 0.5, 1) in the reciprocal axes of the cell that is given. The crystal may distort, or be held by its atoms' own motion, or the functional may be wrong. A mode this small can also come from too few k-points. In that phonon, Ba has 60% of the atoms' mean square displacement and Sr 38%. That displacement is 57% in the plane of a and b and 43% along c. Of the mean square motion between Ba and its nearest neighbours (In, Sr and Ba), 14% is along the bonds and the rest across them.", "The remaining notes are on the crystal's structure and ground state.", "DFT often gives a metal weak moments that the real one lacks, so this one's may not be real."]}, "run_times": {"this_property": ["r²SCAN single point (7 atoms, 32 k-points): 5 s on 4 vCPUs (Intel Xeon).", "r²SCAN relaxation, 2 runs (7 atoms): 8 s (196 k-points, 5 steps) and 9 s (338 k-points, 3 steps) on 16 vCPUs (Intel Xeon).", "r²SCAN DFPT electron–phonon coupling with its ground state, Boltzmann resistivity and Eliashberg equations, stopped early after an imaginary phonon (7 atoms, 108 k-points, 4-point q-mesh): 2.6 min on 16 vCPUs (Intel Xeon).", "Together these used 47 vCPU-minutes."]}}